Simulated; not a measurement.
{"formula": "CaMg3GeN4", "space_group": "Cm", "property": "point defect", "of": {"defect": "O on N's site", "site": ["N", "2a", 0.7257, 0, 0.333]}, "method": {"name": "r²SCAN supercell at one k-point, searched from several starting structures in PBEsol, relaxed in VASP, given its energies by single points in our DFT code, corrected for its size, and set against HSE06's band edges", "program": "VASP 6.6.1 for the supercells' structures, with our DFT code for their energies, our DFT code for the band edges and the permittivity, and pydefect 0.10.1 for the correction", "known_error": "Twenty donors' levels were 0.15 eV from measured ones on average, but the seven deeper than 0.1 eV were 0.4 off and the worst 1.4; formation energies were 0.5 eV off for Schottky and Frenkel pairs, nearly all in halides, and a like calculation of neutral oxygen vacancies was 0.8 eV off. All those tests but the oxygen vacancies' had VASP's energies for the supercells, and not our DFT code's. The cells weren't relaxed again in our DFT code, which would usually change the energies only slightly."}, "notes": ["Only the nearest neighbours are listed, so longer bonds may be left out.", "The remaining notes are on the crystal's structure and ground state.", "The gap in r²SCAN is typically 20 to 30% too narrow, by our tests."], "caution": "Some of these results are doubtful; see the notes after them.", "values": {"host_band_gap_eV": 2.32, "stable_charges": [1, -1], "further_charges_may_be_stable": true, "transition_levels": [{"charges": "+1/-1", "above_valence_band_eV": 2.2, "below_conduction_band_eV": 0.12}], "formation_energy_with_fermi_level_at_valence_band_top_eV": {"+1": -0.27, "-1": 4.13}, "formation_energy_with_fermi_level_in_mid_gap_eV": 0.9, "growth_for_these_energies": {"chemical_potentials_from_elements_at_0_K_eV": {"O": -4.84, "N": -0.42}, "in_equilibrium_with": ["the phases into which the crystal would decompose, in its place", "solid Mg₃N₂ from the Materials Project", "solid Ca₄GeN₄ from the Materials Project", "solid MgGeN₂ from the Materials Project", "solid CaO from the Materials Project", "solid Ca₃GeN₃ from OQMD"]}}, "structure": {"cell": {"a": 11.378, "b": 3.296, "c": 8.249, "beta": 131.99}, "sites": [["Ca", "2a", 0, 0, 0], ["Mg", "2a", 0.1413, 0, 0.7886], ["Mg", "2a", 0.3381, 0, 0.5367], ["Mg", "2a", 0.7895, 0, 0.152], ["Ge", "2a", 0.5856, 0, 0.3785], ["N", "2a", 0.1395, 0, 0.5378], ["N", "2a", 0.3815, 0, 0.1127], ["N", "2a", 0.5566, 0, 0.8377], ["N", "2a", 0.7257, 0, 0.333]], "relaxed_in": "r²SCAN", "starting_structure": "a calculated one, made by putting other elements into a structure from the Materials Project or the Crystallography Open Database and relaxing it with the learned potential PET-OMat"}, "ground_state": {"method": "r²SCAN", "program": "our DFT code", "energy_above_hull_meV_per_atom": 47, "magnetic_order": "none"}, "notes_on_the_results": {"notes": ["Charges from +1 to −1 were calculated, in a supercell of 72 atoms whose images lie 10.6 Å apart. There, at one mean-value k-point, away from Γ, VASP relaxed 13 defect structures with PBEsol, and then, with r²SCAN, the best at each charge that the defect held. A relaxation stops, often at its first step in the second functional, once it is predicted to gain under 4 meV more in the first or 8 meV in the second, and that gain is counted. One that runs out of steps may have up to 50 meV left. The size correction (after Kumagai and Oba) uses a static permittivity of 10.5 to 15.8 by axis. Of three sites it is on the one that is lowest at a charge of +1, by 0.24 and 0.75 eV in PBEsol. Its other charges were started only there, and on another site its levels may differ. Of the four sites that N has, only three were calculated.", "Aligned by the mean electrostatic potential, HSE06's valence-band top lies 0.59 eV below r²SCAN's, and its conduction-band bottom 0.12 eV above r²SCAN's, whose gap is 1.62 eV with the supercell's settings. Unless it is said below, a deep level stays put while those edges move, so its depth changes by that edge's shift.", "The formation energies and levels are from single points in our DFT code with r²SCAN, at the same k-point, on the structures that VASP relaxed: the perfect cell's and the defect's at charges of +1, 0 and −1. The elements' energies are our DFT code's too, as the chemical potentials are. The structures, the spins, the orbitals that decide which states count and the trapped electron's binding are VASP's. So are r²SCAN's own gap and band edges above.", "The level (+1/−1) is where those two charges cross, but the charge 0 may be stable between them, since the search for a trapped electron found only one that has at most a quarter of its orbital on any one atom, and whose depth this method can't give. The charge of −1 may not be stable at all, since the state at a charge of 0 may lie lower.", "At a charge of +1, it has 1 Ge at 1.97 Å and 3 Mg at 2.04 to 2.07 Å, where N had 1 Ge at 1.87 Å, 3 Mg at 2.07 Å and 2 Ca at 2.72 Å (of which 2 Ca are now 2.97 Å away). At a charge of −1, it has 3 Mg at 1.93 to 1.98 Å and 2 Ca at 2.69 Å, where N had 1 Ge at 1.87 Å, 3 Mg at 2.07 Å and 2 Ca at 2.72 Å (of which 1 Ge is now 3.08 Å away), and lies 0.3 Å off the site, and one Ge atom has moved 0.9 Å away from the defect's site.", "By these energies the crystal can't form from N₂ at 1000 K and 1 bar (−1.03 eV for N), so, of the growths that its competing phases allow, the one that needs the least of that gas is taken, whether or not it is the best. These energies put the crystal 23 meV per atom above its competing phases of other formulas, which is within the functional's error, so it is taken as level with them, which narrows the chemical potentials' range or fixes them.", "These further numbers aren't settled. A state at a charge of 0 isn't counted, since a carrier might trap itself more deeply. If it is counted, then by r²SCAN's own states, at +1, 0 and −1, (+1/0) lies 0.10 eV inside the conduction band. At a charge of 0 the search for a trapped electron found one that is bound by 0.11 eV, but only 23% of it lies on its leading atom. The distortion that traps the electron costs 0.80 eV, so that its light would peak at 1.41 eV.", "With the Fermi level less than 0.27 eV above the valence-band top its energy is below zero, so it would form until it had pushed the Fermi level back.", "The remaining notes are on the crystal's structure and ground state.", "The crystal lies 47 meV per atom above another structure of this formula, one built by analogy with a form of CaMg₃SiN₄, in space group I4_1/a."]}, "run_times": {"this_property": ["Our DFT code, r²SCAN single point (9 atoms, 81 k-points): 13 s on 4 vCPUs (Intel Xeon).", "Our DFT code, HSE06 single point with band energies (9 atoms, 81 k-points, bands at 2 k-points): 62 s on 16 vCPUs (Intel Xeon).", "Our DFT code, r²SCAN single point with band energies (9 atoms, 192 k-points, bands at 4 k-points): 18 s on 4 vCPUs (Intel Xeon).", "Our DFT code, r²SCAN DFPT Γ-point phonons, permittivity and Born charges with their ground state (9 atoms, 144 k-points, further k-points of its own for the field's response): 4.3 min on 4 vCPUs (Intel Xeon Platinum 8259CL).", "pydefect, finite-size charge corrections, 15 runs: 2 s each on 4 vCPUs (Intel Xeon), summing to 30 s.", "Our DFT code, r²SCAN single point, 4 runs (72 atoms, 1 k-point): from 26 s (charged cell) to 42 s (spin-polarised) on 4 vCPUs (Intel Xeon), summing to 2.1 min.", "Its runs, timed or not, include those on the perfect crystal, and any on an element, but not those behind its hull of competing phases."]}}